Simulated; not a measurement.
{"formula": "La5Sb2Te2", "space_group": "Cmce", "property": "Bader charges", "method": {"name": "r²SCAN+rVV10, with Bader's analysis of the density", "program": "our DFT code", "known_error": "In our tests on over 100 crystals, our DFT code's and VASP's mean charges of an element differed by 0.01 e in the median, and by about 0.3 e at most, in perchlorates, where our DFT code's match a calculation with all the electrons."}, "notes": ["Sites are numbered by element in the order of the structure's list, and are given only where an element's atoms differ by 0.05 e or more.", "A Bader charge is not an oxidation state: in a salt it's usually smaller, and in an alloy it also counts how the atoms share the space.", "Our own script averages the atoms' charges, and gives any maximum of the density on a bond between two like atoms of a non-metal or metalloid to those atoms.", "Electrons between the atoms, as in an electride, count as an atom's unless the density has a maximum there.", "The values leave out spin–orbit coupling."], "caution": "The crystal's structure or ground state is in some doubt; see the notes after the results.", "values": {"mean_charges_e": {"La": 1.28, "Sb": -1.69, "Te": -1.52}, "charges_of_unlike_sites_e": {"La1": 1.17, "La2": 1.31}, "mean_basin_volumes_Å3": {"La": 26.2, "Sb": 38.2, "Te": 43.2}}, "structure": {"cell": {"a": 16.21, "b": 8.492, "c": 8.536}, "sites": [["La", "4a", 0, 0, 0], ["La", "16g", 0.1343, 0.1587, 0.3427], ["Sb", "8f", 0, 0.1436, 0.6433], ["Te", "8d", 0.1988, 0, 0]], "relaxed_in": "r²SCAN+rVV10", "starting_structure": "a calculated one from the Alexandria database"}, "ground_state": {"method": "r²SCAN+rVV10", "program": "our DFT code", "energy_above_hull_meV_per_atom": 80, "magnetic_order": "ferromagnetic", "kind_of_order_is_decided_in_this_method": false}, "notes_on_the_results": {"notes": ["The remaining notes are on the crystal's structure and ground state.", "The magnetic order is undecided, since the lowest states are too close to rank with confidence. DFT often gives a metal weak moments that the real one lacks, so this one's may not be real."]}, "run_times": {"this_property": ["Our DFT code, r²SCAN+rVV10 single point with Bader charges (18 atoms, 144 k-points, spin-polarised): 2.0 min on 16 vCPUs (Intel Xeon)."]}}